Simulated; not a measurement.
{"formula": "Ti3O3N2", "space_group": "Cmcm", "property": "point defect", "of": {"defect": "interstitial N"}, "method": {"name": "HSE06 supercell at one k-point, with the atoms held where r²SCAN left them after a search in PBEsol, and corrected for its size", "program": "VASP 6.6.1, with our DFT code for the band gap and the permittivities, and pydefect 0.10.1 for the correction", "known_error": "This sort of defect wasn't checked systematically, but donors' levels deeper than 0.1 eV were 0.3 eV from measured ones on average, and anion vacancies' 0.5 eV."}, "notes": ["Charges from +3 to −3 were calculated, in a supercell of 80 atoms whose images lie 9.7 Å apart. There, at one mean-value k-point, away from Γ, VASP relaxed 32 defect structures with PBEsol, and then, with r²SCAN, the best at each charge that the defect held. A relaxation stops, often at its first step in the second functional, once it is predicted to gain under 4 meV more in the first or 8 meV in the second, and that gain is counted. One that runs out of steps may have up to 50 meV left. The size correction (after Kumagai and Oba) uses a static permittivity of 22 to 58 by axis.", "The search stops at a charge of +3, though the defect has more electrons to lose. So a level may be missing where the Fermi level is low.", "Only its likeliest places were calculated, so a lower one may have been missed. Only the nearest neighbours are listed, so longer bonds may be left out.", "In such a compound of Ti, HSE06's gap may be too wide as well as too narrow, and the levels' depths err with it.", "The remaining notes are on the crystal's structure and ground state.", "The gap in r²SCAN is typically 20 to 30% too narrow, by our tests."], "caution": "Some of these results are doubtful; see the notes after them.", "structure": {"cell": {"a": 3.814, "b": 9.749, "c": 9.833}, "sites": [["Ti", "4c", 0, 0.1992, 0.25], ["Ti", "8f", 0, 0.1433, 0.5528], ["O", "4c", 0, 0.7511, 0.25], ["O", "8f", 0, 0.0449, 0.118], ["N", "8f", 0, 0.3071, 0.0772]], "relaxed_in": "r²SCAN", "starting_structure": "a calculated one from the Materials Project"}, "values": {"host_band_gap_eV": 2.73, "stable_charges": [3, -1], "further_charges_may_be_stable": true, "transition_levels": [{"charges": "+3/-1", "above_valence_band_eV": 1.64, "below_conduction_band_eV": 1.1}]}, "ground_state": {"method": "r²SCAN", "program": "our DFT code", "energy_above_hull_meV_per_atom": 14, "magnetic_order": "none"}, "notes_on_the_results": {"notes": ["VASP then ran HSE06 on five of the defect's structures and on the perfect cell, with the atoms held. Those are the states that were stable in r²SCAN or might become so, and the hybrid hasn't tested any other charge. The valence-band top is the perfect cell's highest level, moved by r²SCAN's step from its k-point to the true top, and the gap of 2.7 eV is HSE06's by our DFT code.", "As the Fermi level rises through the gap, the defect's charge goes from +3 to −1. (+3/−1) lies 1.64 eV above the valence-band top and 1.10 eV below the conduction-band bottom. It takes more than one electron at once (negative U), and there the charge +2 lies 0.13 eV higher, +1 lies 0.15 eV higher and 0 lies 0.12 eV higher.", "Counting from the valence-band top, the study from r²SCAN's energies, in the same gap, has (+3/−1) at 1.50 eV.", "At a charge of −1, it has 1 N at 1.33 Å. At a charge of +3, it has 1 N at 1.13 Å, and one N atom has moved 0.8 Å towards it.", "At a charge of +3, HSE06 leaves a force of 1.7 eV/Å, net of any in the perfect cell, on an atom, so that state might gain up to some tenths of an eV by relaxing.", "Another form of this crystal is 4 meV per atom lower, so this one may be unstable to a distortion that this supercell can't hold."]}, "run_times": {"this_property": ["Our DFT code, r²SCAN single point (16 atoms, 48 k-points): 15 s on 4 vCPUs (Intel Xeon).", "Our DFT code, HSE06 single point with band energies (16 atoms, 81 k-points, bands at 3 k-points): 98 s on 16 vCPUs (AMD EPYC).", "Our DFT code, r²SCAN single point with band energies (16 atoms, 108 k-points, bands at 4 k-points): 11 s on 4 vCPUs (AMD EPYC).", "Our DFT code, r²SCAN DFPT Γ-point phonons, permittivity and Born charges with their ground state (16 atoms, 80 k-points, further k-points of its own for the field's response): 36 s on 16 vCPUs (AMD EPYC).", "pydefect, finite-size charge corrections, 38 runs: 2 to 4 s each on 4 vCPUs, summing to 90 s.", "Its runs, timed or not, include those on the perfect crystal, and the semilocal search for the defect's structures."]}}